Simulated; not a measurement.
{"formula": "SrPbS2", "space_group": "P4/mmm", "property": "refractive index and optical absorption", "method": {"name": "r²SCAN with spin–orbit coupling, by independent particles, with the shift that would give HSE06's gap without the coupling, and without excitons, local fields or phonons", "program": "dft", "known_error": "In our tests it missed 15 measured gaps of compounds of Tl, Pb or Bi by 0.4 eV on average, mostly too low, and eight refractive indices were 4% too high."}, "notes": ["Each transition is smeared by 0.1 eV, which limits how well an onset is placed.", "The remaining notes are on the crystal's structure and ground state.", "Without spin–orbit coupling, the gap in r²SCAN+rVV10 of a compound of Pb, Bi or Po can be far wider than the real one, as it is in PbTe and Bi₂Te₃.", "With spin–orbit coupling a gap in r²SCAN+rVV10 is usually too narrow, so it needn't be nearer the real one than the gap without."], "caution": "The crystal's structure or ground state is in some doubt; see the notes after the results.", "values": {"refractive_index_at_long_wavelengths": 3.21, "electronic_permittivity": 10.3, "refractive_index_at_589_nm": 3.57, "refractive_index_at_589_nm_by_polarisation": {"across c": 3.54, "along c": 3.64}, "birefringence_at_long_wavelengths": 0.047, "birefringence_at_589_nm": 0.101, "abbe_number": null, "onset_of_direct_absorption_at_1_per_μm_eV": 0.7, "onset_above_band_gap_eV": 0.1, "onset_of_direct_absorption_at_10_per_μm_eV": 1.79, "direct_absorption_at_589_nm_per_μm": 19, "efficiency_of_an_ideal_solar_cell_0.5_μm_thick_by_direct_absorption_percent": 17.9}, "structure": {"cell": {"a": 4.228, "c": 5.974}, "sites": [["Sr", "1a", 0, 0, 0], ["Pb", "1d", 0.5, 0.5, 0.5], ["S", "1b", 0, 0, 0.5], ["S", "1c", 0.5, 0.5, 0]], "relaxed_in": "r²SCAN+rVV10", "starting_structure": "a calculated one from the Open Quantum Materials Database"}, "ground_state": {"method": "r²SCAN+rVV10", "program": "dft", "energy_above_hull_meV_per_atom": 0, "magnetic_order": "none"}, "notes_on_the_results": {"notes": ["Every transition is moved up by 0.18 eV, which without the coupling would make the least direct gap 1.34 eV, as in HSE06. The coupling narrows r²SCAN's least direct gap by 0.73 eV, to 0.43 eV, which the shift makes 0.61 eV. It narrows r²SCAN's band gap by 0.73 eV, and the same change turns the 1.34 eV in HSE06 into 0.61 eV.", "The polarisations' onsets lie close together: their spread, from where one reaches 1 per μm to where all do, is 0.01 eV.", "Up to 8 eV, the mean ε₂, smoothed by 0.1 eV, has a peak of 14 at 3.2 eV.", "Light of 589 nm lies above the direct gap, so the index there is the real part of a complex one, which we haven't tested and which can change fast with the wavelength. The mean index doesn't rise from 656 nm to 486, where it is 3.66 and 3.58, so it has no Abbe number.", "Sunlight (AM1.5G) offers 61.9 mA/cm² above the band gap of 0.61 eV, of which a film 500 nm thick on a mirror, with no reflection at its front, absorbs 57.7. With only the radiative loss of a perfect absorber with that gap, a film's efficiency would be 17.9%.", "Without the coupling, by the same functional and shift, absorption would reach 1 per μm at 1.53 eV, which is 0.19 eV above its band gap of 1.34 eV; the spread between polarisations would be 0.35 eV; at 589 nm the absorption would be 6.0 per μm and the index 3.52; a film's efficiency would be 27.7%.", "The remaining notes are on the crystal's structure and ground state.", "Learned potentials relaxed some other structures of this formula and put them higher, and DFT didn't calculate them, so one may still be lower."]}, "run_times": {"this_property": ["r²SCAN single point, 2 runs (4 atoms): 5 s (96 k-points) and 10 s (392 k-points) on 4 vCPUs (AMD EPYC).", "r²SCAN single point with band energies, 2 runs (4 atoms, 96 k-points): 4 s (bands at 20 k-points) and 10 s (bands at 79 k-points) on 4 vCPUs (AMD EPYC).", "HSE06 single point with band energies (4 atoms, 245 k-points, bands at 5 k-points): 13 s on 16 vCPUs (Intel Xeon).", "r²SCAN+SOC single point with band energies (4 atoms, 96 k-points, with a search for the band edges over many further k-points): 3 s on 16 vCPUs (AMD EPYC).", "r²SCAN+SOC ground state and band symmetries (4 atoms, 144 k-points): 11 s on 16 vCPUs (Intel Xeon).", "r²SCAN+SOC single point with independent-particle optics (4 atoms, 256 k-points, 32,000-point k-mesh for the optics, 86 bands): 5.6 min on 16 vCPUs (Intel Xeon).", "r²SCAN single point with independent-particle optics (4 atoms, 256 k-points, 32,000-point k-mesh for the optics, 43 bands): 34 s on 16 vCPUs (AMD EPYC).", "r²SCAN single point with independent-particle optics (4 atoms, 150 k-points, 75-point k-mesh for the optics, 43 bands, k·p interpolation between the k-points): 11 s on 4 vCPUs (AMD EPYC).", "Together these used 1.8 vCPU-hours."]}}